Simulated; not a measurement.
{"material": "amorphous HfSiO₄ on GaN", "family": "amorphous insulators on GaN and silicon carbide", "design": {"channel": "GaN", "host": "Si", "guest": "Hf", "share": 0.5, "nitrogen": 0}, "what": "one cell of amorphous HfSiO₄", "formula": "Hf18O72Si18", "method": "Quenched from the melt with the learned potential PET-MAD, which also gave the vibrations, and relaxed with its cell in r²SCAN (our DFT code). The gap with vibrations is from one snapshot, so its difference from the gap at rest is noisy. A gap is at Γ. It passes over one filled level for every 20 anions, and up to as many empty ones that are spread over fewer than ten atoms. The optical permittivity is from r²SCAN in VASP.", "check_against_measurements": {"summary": "Barriers for holes were compared with 18 photoemission values from three groups, mostly of simple oxides on GaN. A change of insulator within one group's values was 0.63 eV off, against 1.03 eV for predicting no change, but among the metal oxides alone it was hardly better than predicting no change. Barriers for electrons failed the same check (1.6 eV off, no better than no change), and oxynitrides, the interface's own dipole and the other properties are unchecked.", "properties": {"barrier for holes": {"bar": "missed, with an error in a change of 0.63 eV, where 0.5 was allowed and predicting no change gives 1.03", "least_change_taken_as_resolved": "0.65 eV"}}, "failed": {"barrier for electrons": "an error in a change of 1.63 eV, against a bar of 0.50 and 1.60 for predicting no change"}}, "known_limit": "Against 12 measured cases on GaN and SiC, ten of this method's conduction edges were within about 0.8 eV, as often high as low. MgO's was about 3 eV too low, and that of an oxide of Al and Ti 1.5 eV too high. So a change in the barrier for electrons between insulators was no better than predicting none.", "caveats": ["By our own rule, a cell is partly crystallised if its cations' strongest Bragg peak is over half a perfect crystal's. Glassy ones have 0.15 to 0.4 of it, and some lie between.", "The hybrid's gaps of these glasses can miss those of real films by about 2 eV either way. Silica's is 9.9 eV against a measured 8.9 (Afanas'ev and Stesmans, 2000), and MgO's barriers on GaN are 2.3 eV for holes and 0.1 for electrons, against a measured 1.2 and 2.8 (Supardan and colleagues, 2019)."], "quench_ps": 13.8, "partly_crystallised": false, "density_g_cm3": 5.013, "optical_permittivity_zz": 2.86, "gap_ev": {"r2scan": 5.239, "hse06": 6.382, "dielectric_dependent_pbe0": 8.149, "dielectric_dependent_pbe0_with_vibrations": 8.159}, "cations": {"Hf": {"anions_around": 5.833, "median_bond_angstrom": 2.083}, "Si": {"anions_around": 4.0, "median_bond_angstrom": 1.623}}, "largest_force_left_ev_angstrom": 0.04, "structure_from_learned_potential": {"lattice_angstrom": [[11.715, 0.0, 0.0], [0.0, 11.715, 0.0], [0.0, 0.0, 11.715]], "sites_fractional": [["Si", 0.7747, 0.3859, 0.4431], ["O", 0.7746, 0.3145, 0.5586], ["O", 0.5317, 0.5741, 0.2897], ["Si", 0.1816, 0.4853, 0.1832], ["Hf", 0.7409, 0.853, 0.5303], ["Si", 0.9222, 0.7272, 0.9353], ["O", 0.8564, 0.1499, 0.1984], ["Si", 0.2938, 0.8432, 0.2239], ["Hf", 0.4791, 0.0251, 0.2433], ["O", 0.338, 0.1109, 0.2903], ["Hf", 0.0054, 0.3975, 0.9709], ["O", 0.1216, 0.7389, 0.4556], ["O", 0.5924, 0.8442, 0.6136], ["Hf", 0.2321, 0.2365, 0.2337], ["Hf", 0.7488, 0.1708, 0.638], ["Hf", 0.6015, 0.9195, 0.7609], ["Si", 0.7388, 0.5869, 0.5707], ["O", 0.6465, 0.3878, 0.3824], ["Hf", 0.7117, 0.5058, 0.0413], ["O", 0.3359, 0.2882, 0.108], ["O", 0.8063, 0.5167, 0.4698], ["O", 0.3003, 0.537, 0.1438], ["O", 0.6848, 0.0439, 0.5183], ["Si", 0.571, 0.1146, 0.4767], ["O", 0.8383, 0.3123, 0.3472], ["O", 0.7099, 0.8802, 0.0548], ["Hf", 0.3057, 0.7189, 0.8529], ["O", 0.7917, 0.6892, 0.9684], ["O", 0.3874, 0.7386, 0.25], ["O", 0.383, 0.6517, 0.7195], ["O", 0.1804, 0.6256, 0.9123], ["O", 0.0881, 0.181, 0.1796], ["O", 0.7134, 0.3729, 0.1437], ["O", 0.3997, 0.7131, 0.9885], ["Si", 0.6674, 0.0105, 0.0397], ["O", 0.609, 0.7917, 0.8749], ["O", 0.4367, 0.4359, 0.4438], ["O", 0.1467, 0.6582, 0.703], ["O", 0.8994, 0.0669, 0.8273], ["Hf", 0.4409, 0.6218, 0.1205], ["O", 0.5715, 0.2114, 0.5783], ["O", 0.3693, 0.9326, 0.1506], ["O", 0.2667, 0.8755, 0.7986], ["O", 0.268, 0.076, 0.6451], ["Si", 0.9012, 0.9362, 0.779], ["O", 0.3298, 0.3052, 0.6093], ["O", 0.2101, 0.4037, 0.2975], ["O", 0.4966, 0.906, 0.3518], ["O", 0.0917, 0.585, 0.2089], ["Hf", 0.5954, 0.1916, 0.8886], ["O", 0.4008, 0.6876, 0.4935], ["O", 0.2171, 0.2169, 0.4198], ["Hf", 0.266, 0.0473, 0.4524], ["O", 0.7573, 0.1086, 0.9881], ["O", 0.437, 0.0762, 0.4967], ["Si", 0.6603, 0.4297, 0.7588], ["O", 0.9702, 0.0472, 0.0445], ["O", 0.0675, 0.4566, 0.8245], ["O", 0.7816, 0.9105, 0.7145], ["O", 0.5473, 0.2499, 0.0435], ["O", 0.5026, 0.4674, 0.0625], ["O", 0.0033, 0.7177, 0.044], ["Hf", 0.5197, 0.7362, 0.384], ["O", 0.8788, 0.4874, 0.0208], ["O", 0.4871, 0.3493, 0.2461], ["O", 0.6022, 0.5992, 0.5318], ["O", 0.911, 0.9114, 0.4838], ["O", 0.6971, 0.2932, 0.7735], ["Si", 0.0904, 0.5928, 0.8109], ["Si", 0.6738, 0.7619, 0.9907], ["Si", 0.9805, 0.0025, 0.5682], ["Si", 0.8951, 0.1186, 0.9546], ["O", 0.0049, 0.9327, 0.6871], ["O", 0.0115, 0.9949, 0.2649], ["Hf", 0.2758, 0.3786, 0.4723], ["Si", 0.3125, 0.9488, 0.6914], ["O", 0.9653, 0.6481, 0.8333], ["Hf", 0.7249, 0.24, 0.2437], ["O", 0.5898, 0.1525, 0.3457], ["Hf", 0.046, 0.8691, 0.3725], ["O", 0.9332, 0.2494, 0.9478], ["O", 0.1228, 0.3992, 0.0926], ["O", 0.6811, 0.7818, 0.3933], ["Hf", 0.4494, 0.5484, 0.6006], ["O", 0.7454, 0.5114, 0.6877], ["O", 0.5346, 0.4439, 0.7034], ["Hf", 0.236, 0.7049, 0.5642], ["O", 0.6527, 0.0861, 0.7566], ["O", 0.6289, 0.0598, 0.1612], ["O", 0.0974, 0.0115, 0.4933], ["O", 0.9798, 0.7657, 0.2599], ["O", 0.4426, 0.9898, 0.7247], ["O", 0.6622, 0.4678, 0.8914], ["O", 0.9181, 0.8567, 0.8892], ["Si", 0.5286, 0.4433, 0.3385], ["O", 0.4513, 0.2208, 0.8194], ["O", 0.5692, 0.0212, 0.9434], ["O", 0.2632, 0.5261, 0.5508], ["Si", 0.4643, 0.3403, 0.1065], ["Si", 0.9809, 0.0925, 0.1776], ["Hf", 0.4175, 0.1755, 0.664], ["O", 0.9043, 0.1122, 0.5948], ["O", 0.2345, 0.9085, 0.3368], ["O", 0.1842, 0.7863, 0.1592], ["O", 0.6179, 0.6649, 0.0756], ["O", 0.2899, 0.8774, 0.5744], ["O", 0.7995, 0.7064, 0.5887], ["Si", 0.064, 0.7136, 0.1669]]}, "structure_after_r2scan": {"lattice_angstrom": [[11.453, -0.034, 0.007], [-0.034, 11.771, 0.268], [0.007, 0.268, 11.971]], "sites_fractional": [["Si", 0.7845, 0.3942, 0.4454], ["O", 0.7853, 0.317, 0.5576], ["O", 0.5334, 0.5738, 0.288], ["Si", 0.1749, 0.4856, 0.1876], ["Hf", 0.7355, 0.8553, 0.5351], ["Si", 0.9264, 0.7263, 0.9352], ["O", 0.8521, 0.166, 0.196], ["Si", 0.2907, 0.8444, 0.223], ["Hf", 0.4778, 0.0234, 0.247], ["O", 0.3344, 0.1082, 0.2916], ["Hf", 0.0071, 0.3928, 0.9736], ["O", 0.1113, 0.738, 0.4643], ["O", 0.5904, 0.8457, 0.6241], ["Hf", 0.2291, 0.2383, 0.2401], ["Hf", 0.7517, 0.1733, 0.6389], ["Hf", 0.6025, 0.9224, 0.7625], ["Si", 0.7412, 0.5876, 0.5703], ["O", 0.6527, 0.391, 0.3859], ["Hf", 0.7101, 0.5104, 0.032], ["O", 0.3389, 0.2928, 0.119], ["O", 0.8126, 0.5241, 0.4717], ["O", 0.2968, 0.538, 0.1477], ["O", 0.6888, 0.046, 0.5225], ["Si", 0.5763, 0.1181, 0.4744], ["O", 0.8519, 0.3299, 0.3488], ["O", 0.7153, 0.8787, 0.0441], ["Hf", 0.3128, 0.7107, 0.8465], ["O", 0.7906, 0.6881, 0.9619], ["O", 0.3879, 0.7393, 0.2461], ["O", 0.3875, 0.6425, 0.7153], ["O", 0.1846, 0.6197, 0.9115], ["O", 0.088, 0.175, 0.1828], ["O", 0.7169, 0.3868, 0.1463], ["O", 0.3989, 0.7113, 0.9855], ["Si", 0.6629, 0.0061, 0.0366], ["O", 0.6036, 0.7921, 0.8752], ["O", 0.4331, 0.4318, 0.4363], ["O", 0.1496, 0.6527, 0.7048], ["O", 0.9066, 0.0672, 0.8324], ["Hf", 0.4388, 0.6241, 0.1209], ["O", 0.5759, 0.2152, 0.5697], ["O", 0.3673, 0.9384, 0.1527], ["O", 0.2649, 0.8648, 0.7889], ["O", 0.2666, 0.0725, 0.6371], ["Si", 0.9079, 0.9407, 0.7811], ["O", 0.333, 0.3044, 0.606], ["O", 0.2039, 0.403, 0.3011], ["O", 0.4811, 0.902, 0.3567], ["O", 0.0852, 0.5848, 0.213], ["Hf", 0.5901, 0.1915, 0.8875], ["O", 0.3988, 0.6849, 0.4912], ["O", 0.2217, 0.2151, 0.4203], ["Hf", 0.2694, 0.0405, 0.4497], ["O", 0.7538, 0.1066, 0.9847], ["O", 0.4415, 0.0761, 0.4959], ["Si", 0.6631, 0.4277, 0.7588], ["O", 0.9634, 0.046, 0.0539], ["O", 0.0683, 0.4536, 0.828], ["O", 0.7844, 0.917, 0.7198], ["O", 0.5489, 0.2559, 0.0383], ["O", 0.5041, 0.4725, 0.0638], ["O", 0.0004, 0.7157, 0.0476], ["Hf", 0.517, 0.7318, 0.3805], ["O", 0.8802, 0.4861, 0.011], ["O", 0.5039, 0.3478, 0.2445], ["O", 0.6022, 0.5957, 0.5299], ["O", 0.9086, 0.9115, 0.4923], ["O", 0.7009, 0.2923, 0.7738], ["Si", 0.0922, 0.5891, 0.8136], ["Si", 0.6736, 0.7628, 0.9874], ["Si", 0.9825, 0.0027, 0.5675], ["Si", 0.8952, 0.1163, 0.9561], ["O", 0.0116, 0.9381, 0.6885], ["O", 0.9873, 0.997, 0.2739], ["Hf", 0.2687, 0.3773, 0.4727], ["Si", 0.3105, 0.9449, 0.6849], ["O", 0.9686, 0.6493, 0.8373], ["Hf", 0.731, 0.261, 0.2541], ["O", 0.5985, 0.1516, 0.3433], ["Hf", 0.0381, 0.868, 0.3744], ["O", 0.9352, 0.2465, 0.9483], ["O", 0.118, 0.3997, 0.1008], ["O", 0.6762, 0.791, 0.4002], ["Hf", 0.4463, 0.5404, 0.5993], ["O", 0.7507, 0.5085, 0.6853], ["O", 0.535, 0.4384, 0.7026], ["Hf", 0.2338, 0.7017, 0.5641], ["O", 0.646, 0.0913, 0.7542], ["O", 0.6231, 0.0404, 0.1571], ["O", 0.0977, 0.0101, 0.4876], ["O", 0.9801, 0.7683, 0.2602], ["O", 0.4403, 0.9886, 0.7228], ["O", 0.6611, 0.4656, 0.887], ["O", 0.9273, 0.8565, 0.8885], ["Si", 0.5309, 0.4423, 0.3368], ["O", 0.4454, 0.2159, 0.8131], ["O", 0.5632, 0.0211, 0.9415], ["O", 0.2599, 0.5233, 0.5491], ["Si", 0.4708, 0.3427, 0.1083], ["Si", 0.9721, 0.0948, 0.1809], ["Hf", 0.4206, 0.1717, 0.6604], ["O", 0.9079, 0.1127, 0.5933], ["O", 0.2254, 0.9027, 0.3325], ["O", 0.1846, 0.7859, 0.1557], ["O", 0.6184, 0.6664, 0.0751], ["O", 0.2912, 0.8768, 0.5701], ["O", 0.7986, 0.708, 0.5903], ["Si", 0.0614, 0.7148, 0.1686]]}, "run_times": ["r²SCAN and HSE06 on the channel's crystal in our DFT code (4 atoms): 11 s on 16 vCPUs (Intel Xeon).", "melt, quench and vibrations of the glass with PET-MAD, 6 runs (108 atoms): 848 to 2,033 s each on 4 vCPUs (AMD EPYC, Intel Xeon).", "r²SCAN relaxation of the glass in our DFT code, 6 runs (108 atoms): 125 to 521 s each on 16 vCPUs (AMD EPYC, Intel Xeon).", "levels of the glass in our DFT code, once with HSE06 and twice with dielectric-dependent PBE0, 6 runs (108 atoms): 339 to 556 s each on 16 vCPUs (AMD EPYC).", "melt and quench of the insulator on the channel with PET-MAD, 10 runs (291 atoms): 788 to 2,720 s each on 16 vCPUs (AMD EPYC, Intel Xeon).", "r²SCAN relaxation of the stack in our DFT code, 10 runs (381 atoms): 470 to 856 s each on 16 vCPUs (AMD EPYC)."]}